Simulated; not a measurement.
{"formula": "CrGeIrO6", "space_group": "P4_2nm", "property": "magnetocrystalline anisotropy and orbital moments", "method": {"name": "r²SCAN with spin–orbit coupling, by second variation with a local stand-in for r²SCAN's exchange–correlation kernel in the spins' response", "program": "dft", "known_error": "On insulators with first-row d³ or high-spin d⁵ ions in our tests, it missed the measured anisotropy by up to 0.35 meV per magnetic atom."}, "notes": ["The finest k-mesh has 1,728 points, with 106 empty bands and a smearing of 0.1 eV.", "An element's sites are numbered as they come in the structure.", "The remaining notes are on the crystal's structure and ground state.", "The ground state's two gaps alone don't show whether spin–orbit coupling has inverted the bands.", "The magnetic orders were compared without spin–orbit coupling, which is strong on Ir, and can change which is lowest.", "r²SCAN+U can choose the wrong magnetic order, or give one to a crystal that really has none."], "caution": "Some of these results are doubtful; see the notes after them.", "structure": {"cell": {"a": 4.46, "c": 9.004}, "sites": [["Cr", "2a", 0, 0, 0], ["Ge", "2a", 0, 0, 0.3317], ["Ir", "2a", 0, 0, 0.6654], ["O", "4c", 0.192, 0.192, 0.4948], ["O", "4c", 0.192, 0.192, 0.1698], ["O", "4c", 0.1992, 0.1992, 0.8352]], "relaxed_in": "r²SCAN+U (U = 1 eV on Cr)", "starting_structure": "a calculated one from the Alexandria database"}, "values": {"anisotropy_constant_MJ_per_m3": null}, "ground_state": {"method": "r²SCAN+U", "program": "dft", "energy_above_hull_meV_per_atom": 18, "magnetic_order": "ferrimagnetic"}, "notes_on_the_results": {"notes": ["None of the figures below is given as a value, since r²SCAN loses the gap that the crystal has in its ground state.", "Spin–orbit coupling is added to the collinear state by second variation. In r²SCAN the spin moments within atomic spheres are Cr 2.16, Ir −0.64, O1 −0.13, O2 −0.10, O3 −0.10 μB. This calculation leaves out the U, so its moments and gap differ from the ground state's. The net spin moment gives μ₀M = 0.13 T. The magnetic atoms are taken to be those of Cr and Ir.", "The easy axis comes out as c. Spins at right angles to it, along a, cost 10.99 meV per magnetic atom more, so K = 39.33 MJ/m³, to within about 0.35 from the k-points and their smearing.", "Orbital moments within atomic spheres, in second variation, with the spins along c and then along a, and positive where parallel to the atom's spin: Cr −0.044 and −0.040; Ir 0.068 and 0.053; O1 0.011 and 0.007; O2 0.015 and 0.004; O3 0.009 and 0.010 μB.", "In the calculated order, spins are opposed in all of the Cr–Ir pairs at 3.01 Å and in all at 3.49 Å. The real crystal's pattern can be another.", "The remaining notes are on the crystal's structure and ground state.", "The crystal has moments on Ir, which has no U, and in our tests on such compounds so narrow a gap in r²SCAN+U was typically a seventh of HSE06's."]}, "run_times": {"this_property": ["r²SCAN single point with force-theorem magnetic anisotropy (18 atoms, 72 k-points, spin-polarised): 79 s on 4 vCPUs (AMD EPYC).", "r²SCAN single point with force-theorem magnetic anisotropy, 2 runs (18 atoms, 216 k-points, spin-polarised): 55 s and 2.8 min (1,728-point k-mesh for the non-self-consistent bands) on 16 vCPUs (AMD EPYC).", "pymatgen, Ewald sums of magnetic dipoles: 1 s on 4 vCPUs (AMD EPYC).", "Together these used 65 vCPU-minutes."]}}